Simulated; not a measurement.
{"formula": "Ag9Ge2O8(NO3)", "space_group": "P1", "property": "refractive index and optical absorption", "method": {"name": "r²SCAN by independent particles, moved to HSE06's gap, without excitons, local fields, phonons or spin–orbit coupling", "program": "dft", "known_error": "In our tests on 54 crystals with direct gaps over 1.2 eV, it missed the refractive index measured below the gap by 3% on average, while Abbe numbers were about a quarter too high, and absorption near the edge was often only half the measured."}, "notes": ["The onsets share the error of HSE06's gap. In our tests on 80 compounds of Cu or Ag, HSE06 missed the measured gap by 0.35 eV on average, and was usually too narrow.", "The remaining notes are on the crystal's structure and ground state.", "r²SCAN puts Cu's and Ag's filled d levels too high, so such a compound's gap is typically 0.8 to 1.5 eV too narrow, and can close."], "caution": "Some of these results are doubtful; see the notes after them.", "structure": {"cell": {"a": 5.896, "b": 6.837, "c": 8.711, "alpha": 104.26, "beta": 96.88, "gamma": 98.97}, "sites": [["Ag", "1a", 0, 0, 0], ["Ag", "1a", 0.0235, 0.5895, 0.0399], ["Ag", "1a", 0.1722, 0.3197, 0.666], ["Ag", "1a", 0.2872, 0.8272, 0.6803], ["Ag", "1a", 0.2897, 0.5023, 0.3967], ["Ag", "1a", 0.5108, 0.8052, 0.0177], ["Ag", "1a", 0.7231, 0.0848, 0.6505], ["Ag", "1a", 0.7349, 0.7635, 0.3556], ["Ag", "1a", 0.8439, 0.271, 0.3748], ["Ge", "1a", 0.2724, 0.9788, 0.3395], ["Ge", "1a", 0.7464, 0.612, 0.7003], ["N", "1a", 0.5091, 0.3109, 0.0326], ["O", "1a", 0.1065, 0.7268, 0.2985], ["O", "1a", 0.1095, 0.1319, 0.2544], ["O", "1a", 0.3482, 0.0837, 0.5486], ["O", "1a", 0.3757, 0.191, 0.9115], ["O", "1a", 0.4357, 0.4556, 0.1197], ["O", "1a", 0.4856, 0.6201, 0.78], ["O", "1a", 0.5333, 0.9744, 0.2599], ["O", "1a", 0.6717, 0.5097, 0.4913], ["O", "1a", 0.7144, 0.2881, 0.0667], ["O", "1a", 0.9051, 0.4559, 0.7854], ["O", "1a", 0.9143, 0.864, 0.7428]], "relaxed_in": "r²SCAN", "starting_structure": "a calculated one from the Materials Project"}, "values": {"refractive_index_at_long_wavelengths": 2.22, "electronic_permittivity": 4.95, "refractive_index_at_589_nm": 2.4, "refractive_index_at_589_nm_by_polarisation": {"at 30° from c": 2.32, "at 32° from b": 2.39, "at 32° from a": 2.51}, "birefringence_at_long_wavelengths": 0.123, "birefringence_at_589_nm": 0.195, "abbe_number": null, "onset_of_direct_absorption_at_1_per_μm_eV": 1.63, "onset_above_band_gap_eV": 0.38, "onset_of_direct_absorption_at_10_per_μm_eV": 2.87, "direct_absorption_at_589_nm_per_μm": 4.4, "efficiency_of_an_ideal_solar_cell_0.5_μm_thick_by_direct_absorption_percent": 22.9}, "ground_state": {"method": "r²SCAN", "program": "dft", "energy_above_hull_meV_per_atom": 3, "magnetic_order": "none"}, "notes_on_the_results": {"notes": ["Every transition is moved up by 0.88 eV, which makes the least direct gap 1.35 eV, as in HSE06. The band gap in HSE06 is 1.26 eV, and without phonons nothing is absorbed between the two.", "The transition across r²SCAN's least direct gap, at Γ, is weak: its Kane energy 2|p|²/m is 0.02 eV, as a mean over polarisations. No transition at that point up to 3.0 eV higher has a mean Kane energy of 1 eV.", "Some polarisation reaches 1 per μm at 1.50 eV, and at 1.90 eV all of them do, a spread of 0.40 eV. The first polarisation lies at 36° from a and the last at 42° from c, 79° apart.", "Up to 8 eV, the mean ε₂, smoothed by 0.1 eV, has peaks of 2.5 at 3.7 eV and 3.8 at 5.8 eV.", "Light of 589 nm lies above the direct gap, so the index there is the real part of a complex one, which we haven't tested and which can change fast with the wavelength. The mean index doesn't rise from 656 nm to 486, where it is 2.44 and 2.39, so it has no Abbe number.", "Sunlight (AM1.5G) offers 37.3 mA/cm² above the band gap of 1.26 eV, of which a film 500 nm thick on a mirror, with no reflection at its front, absorbs 26.2 by direct transitions. With only the radiative loss of a perfect absorber with that gap, a film's efficiency would be 22.9%. That is as uncertain as the absorption near the edge.", "The shift exceeds the gap that it corrects, so the strength of the absorption near the edge is uncertain. Local fields, which are strong in a molecule or a molecular ion, would lower the index most along its bonds, and can halve the birefringence."]}, "run_times": {"this_property": ["HSE06 single point with band energies (23 atoms, 60 k-points, bands at 7 k-points): 65 s on 32 vCPUs (AMD EPYC).", "r²SCAN single point with independent-particle optics (23 atoms, 120 k-points, 206 bands, k·p interpolation between the k-points): 1.7 min on 16 vCPUs (AMD EPYC).", "r²SCAN single point with independent-particle optics (23 atoms, 120 k-points, 1 k-point for the optics, 27 empty bands): 50 s on 16 vCPUs (AMD EPYC).", "Together these used 75 vCPU-minutes."]}}